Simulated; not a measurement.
{"formula": "C7H17NO7S", "space_group": "P-1", "property": "spin–orbit splittings at the band edges", "method": {"name": "r²SCAN with spin–orbit coupling", "program": "dft", "known_error": "In our tests on 11 semiconductors with no atom heavier than tellurium, r²SCAN's split-off energies were typically 5% under the measured ones (in Carrier and Wei, arXiv:cond-mat/0403409), while its gaps are usually too narrow, and its spin splittings have had only one test against measurement (Sakano et al., arXiv:1205.3005)."}, "notes": ["The bands, and so the gap, were made self-consistent with spin–orbit coupling, with no atom moved.", "The crystal has an inversion, which with time reversal keeps every level twofold, so no band's spins are split.", "Coordinates of k are in the reciprocal axes of the conventional cell.", "The remaining notes are on the crystal's structure and ground state.", "In a crystal of molecules, the gap in r²SCAN+rVV10 was typically 35 to 45% narrower than by G₀W₀ in our tests."], "values": {"r²SCAN_gap_without_the_coupling_eV": 6.0, "r²SCAN_gap_with_the_coupling_eV": 6.0, "valence_top_at": "zone-boundary point k = (0, 0, 0.5)", "conduction_bottom_at": "Γ", "valence_spin_splitting_meV": 0, "valence_spin_splitting_coefficient_α_eV_Å": 0, "conduction_spin_splitting_meV": 0, "conduction_spin_splitting_coefficient_α_eV_Å": 0}, "structure": {"cell": {"a": 6.634, "b": 8.659, "c": 9.322, "alpha": 94.77, "beta": 105.07, "gamma": 91.95}, "sites": [["C", "2i", 0.0635, 0.3123, 0.1122], ["C", "2i", 0.1374, 0.7429, 0.8499], ["C", "2i", 0.1721, 0.7321, 0.443], ["C", "2i", 0.1921, 0.9143, 0.8994], ["C", "2i", 0.2413, 0.7832, 0.6095], ["C", "2i", 0.3111, 0.8044, 0.3565], ["C", "2i", 0.3218, 0.6483, 0.9182], ["H", "2i", 0.0161, 0.773, 0.3968], ["H", "2i", 0.0447, 0.1048, 0.8689], ["H", "2i", 0.0573, 0.232, 0.3609], ["H", "2i", 0.0542, 0.6015, 0.6487], ["H", "2i", 0.1013, 0.4347, 0.1536], ["H", "2i", 0.1281, 0.3637, 0.9257], ["H", "2i", 0.191, 0.2439, 0.1693], ["H", "2i", 0.2203, 0.931, 0.021], ["H", "2i", 0.2434, 0.7702, 0.238], ["H", "2i", 0.2496, 0.9095, 0.6295], ["H", "2i", 0.2774, 0.5229, 0.4698], ["H", "2i", 0.3175, 0.9311, 0.3746], ["H", "2i", 0.3366, 0.9509, 0.8718], ["H", "2i", 0.3399, 0.4594, 0.7872], ["H", "2i", 0.3503, 0.665, 0.0393], ["H", "2i", 0.3934, 0.74, 0.6599], ["H", "2i", 0.4644, 0.691, 0.8924], ["O", "2i", 0.0223, 0.9965, 0.826], ["O", "2i", 0.0319, 0.2909, 0.9553], ["O", "2i", 0.1491, 0.5677, 0.4167], ["O", "2i", 0.2813, 0.4882, 0.8719], ["O", "2i", 0.3224, 0.1971, 0.4514], ["O", "2i", 0.3398, 0.1748, 0.715], ["O", "2i", 0.4333, 0.4214, 0.6349], ["N", "2i", 0.0848, 0.7191, 0.6816], ["S", "2i", 0.4261, 0.2494, 0.6082]], "relaxed_in": "r²SCAN+rVV10", "starting_structure": "a measured one from the Crystallography Open Database"}, "ground_state": {"method": "r²SCAN+rVV10", "program": "dft", "energy_above_hull_meV_per_atom": 171, "magnetic_order": "none"}, "notes_on_the_results": {"notes": ["Without the coupling, neither edge is a threefold level that lies clear of the other bands, so no split-off energy is given."]}, "run_times": {"this_property": ["r²SCAN single point, 2 runs (66 atoms): 11 s (24 k-points) and 28 s (84 k-points) on 16 vCPUs (Intel Xeon).", "r²SCAN single point with band energies, 2 runs (66 atoms, 24 k-points): 25 s (bands at 84 k-points) and 29 s (bands at 36 k-points) on 16 vCPUs.", "r²SCAN+SOC single point with band energies (66 atoms, 24 k-points, with a search for the band edges over many further k-points): 63 s on 16 vCPUs (Intel Xeon).", "Together these used 42 vCPU-minutes."]}}